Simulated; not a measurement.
{"material": "amorphous Sc₀.₇Hf₀.₃O₁.₆₅ on Si", "family": "amorphous insulators on silicon, germanium and other cubic channels", "design": {"channel": "Si", "host": "Sc", "guest": "Hf", "share": 0.3, "nitrogen": 0}, "what": "one cell of amorphous Sc₀.₇Hf₀.₃O₁.₆₅", "formula": "Hf12Sc28O66", "method": "Quenched from the melt with the learned potential PET-MAD, which also gave the vibrations, and relaxed with its cell in r²SCAN (our DFT code). The gap with vibrations is from one snapshot, so its difference from the gap at rest is noisy. A gap is at Γ. It passes over one filled level for every 20 anions, and up to as many empty ones that are spread over fewer than ten atoms. Our DFT code is version 0.2.0, and VASP is version 6.6.1, in our patched build r10. PET-MAD gives forces in two ways, as the gradient of its energy and by a quicker direct prediction, which needn't agree with it. This cell was quenched with the gradient, and the glasses in the method's own check against measurements with the direct forces. The optical permittivity is from r²SCAN in VASP.", "check_against_measurements": {"summary": "This method failed its check, against internal photoemission from one group on 12 channels and photoemission from seven groups on silicon. Between channels, a change in the insulator's conduction edge over the channel's valence edge was 0.68 eV off (root mean square), where 0.5 was allowed and predicting no change gives 0.70. A change of insulator was 0.69 eV off for electrons, against 0.64, and 0.87 for holes, against 0.92. Without silica, both were about twice as far off as predicting no change. Against internal photoemission, the conduction edges of insulators other than silica lay 0.5 eV too low on silicon, on average, and 0.5 eV too high on germanium. Barriers for holes were 0.7 eV too high on average, and Al₂O₃'s and HfO₂'s on silicon 0.9 to 2.3 eV too high. Nine of the alloy channels weren't compared, SiGe among them. The channel's gap, which the barrier for electrons subtracts, is unchecked, as are the density, the permittivity and the bonds.", "properties": {}}, "caveats": ["By our own rule, a cell is partly crystallised if its cations' strongest Bragg peak is over half a perfect crystal's. Glassy ones have 0.15 to 0.4 of it, and some lie between.", "The hybrid's gaps of these glasses can miss those of real films by about 2 eV either way. Silica's is 9.9 eV against a measured 8.9 (Afanas'ev and Stesmans, 2000)."], "quench_ps": 14.4, "partly_crystallised": false, "density_g_cm3": 5.723, "optical_permittivity_zz": 4.263, "gap_ev": {"r2scan": 4.445, "hse06": 5.626, "dielectric_dependent_pbe0": 6.235, "dielectric_dependent_pbe0_with_vibrations": 5.959}, "cations": {"Hf": {"anions_around": 6.417, "median_bond_angstrom": 2.112}, "Sc": {"anions_around": 6.214, "median_bond_angstrom": 2.127}}, "largest_force_left_ev_angstrom": 0.031, "structure_from_learned_potential": {"lattice_angstrom": [[10.947, 0.0, 0.0], [0.0, 10.947, 0.0], [0.0, 0.0, 10.947]], "sites_fractional": [["O", 0.4538, 0.0785, 0.1001], ["Hf", 0.9322, 0.5096, 0.8068], ["Sc", 0.2269, 0.3442, 0.3959], ["Sc", 0.3975, 0.8005, 0.4047], ["Hf", 0.7535, 0.0594, 0.4693], ["Hf", 0.0945, 0.7469, 0.8756], ["O", 0.0389, 0.8785, 0.5979], ["O", 0.3853, 0.1912, 0.4155], ["O", 0.6502, 0.026, 0.6334], ["O", 0.2536, 0.7197, 0.763], ["O", 0.5763, 0.4195, 0.3977], ["O", 0.3843, 0.2462, 0.9385], ["Sc", 0.6428, 0.4716, 0.7768], ["Sc", 0.3923, 0.4352, 0.9209], ["O", 0.7651, 0.5854, 0.8643], ["Sc", 0.238, 0.0649, 0.4412], ["Hf", 0.2787, 0.2142, 0.0884], ["Sc", 0.1808, 0.6188, 0.389], ["Hf", 0.7511, 0.1187, 0.7672], ["Sc", 0.2329, 0.8332, 0.6159], ["O", 0.8045, 0.5006, 0.6482], ["O", 0.3859, 0.2257, 0.681], ["O", 0.777, 0.6091, 0.3645], ["O", 0.585, 0.3955, 0.9297], ["O", 0.1481, 0.2231, 0.5258], ["Hf", 0.6907, 0.5266, 0.4998], ["Sc", 0.3266, 0.0922, 0.7837], ["O", 0.6288, 0.1208, 0.9019], ["O", 0.0613, 0.5555, 0.9338], ["Sc", 0.8856, 0.7764, 0.624], ["O", 0.2119, 0.0428, 0.0573], ["O", 0.6979, 0.9158, 0.036], ["Sc", 0.7241, 0.7849, 0.3682], ["O", 0.2142, 0.8645, 0.4355], ["O", 0.8189, 0.3891, 0.4403], ["Sc", 0.8794, 0.3227, 0.6008], ["O", 0.3141, 0.7205, 0.2512], ["Sc", 0.7351, 0.2921, 0.2958], ["Sc", 0.534, 0.9701, 0.9725], ["O", 0.8464, 0.1327, 0.3259], ["O", 0.0913, 0.461, 0.4266], ["O", 0.6876, 0.7175, 0.5651], ["O", 0.3094, 0.4867, 0.2972], ["Sc", 0.9369, 0.51, 0.3329], ["Sc", 0.0476, 0.0421, 0.6872], ["O", 0.4455, 0.5554, 0.0918], ["O", 0.8753, 0.1333, 0.5953], ["O", 0.685, 0.6725, 0.0724], ["O", 0.6538, 0.3928, 0.1624], ["Sc", 0.4785, 0.2972, 0.5375], ["O", 0.194, 0.2225, 0.2599], ["O", 0.0077, 0.6856, 0.3963], ["O", 0.2725, 0.4485, 0.7804], ["O", 0.2425, 0.417, 0.0504], ["O", 0.9406, 0.775, 0.9811], ["O", 0.2388, 0.0167, 0.6284], ["O", 0.9384, 0.0573, 0.1056], ["Sc", 0.5323, 0.7127, 0.1491], ["O", 0.545, 0.4757, 0.6212], ["Sc", 0.0277, 0.8714, 0.384], ["Sc", 0.2669, 0.8869, 0.152], ["O", 0.6614, 0.1563, 0.1782], ["O", 0.9406, 0.3372, 0.2289], ["O", 0.8508, 0.8417, 0.245], ["Sc", 0.566, 0.2404, 0.0372], ["O", 0.8347, 0.8923, 0.4784], ["O", 0.4634, 0.5852, 0.8218], ["O", 0.9905, 0.6725, 0.7374], ["O", 0.4464, 0.8435, 0.582], ["O", 0.7322, 0.2918, 0.7196], ["O", 0.0992, 0.8386, 0.2056], ["Hf", 0.5025, 0.1044, 0.2858], ["Sc", 0.4841, 0.441, 0.245], ["Sc", 0.3949, 0.756, 0.881], ["Sc", 0.7762, 0.0007, 0.1739], ["O", 0.3742, 0.9696, 0.3075], ["O", 0.8874, 0.5472, 0.1445], ["O", 0.6428, 0.9673, 0.3343], ["O", 0.2332, 0.7286, 0.0065], ["O", 0.4363, 0.8307, 0.0558], ["O", 0.9184, 0.0942, 0.8278], ["O", 0.0205, 0.3802, 0.7038], ["O", 0.0709, 0.048, 0.3639], ["O", 0.5513, 0.7229, 0.3293], ["Sc", 0.0497, 0.0752, 0.9572], ["Hf", 0.2625, 0.5872, 0.1307], ["Hf", 0.6056, 0.8485, 0.671], ["Sc", 0.7564, 0.7754, 0.9274], ["O", 0.1572, 0.171, 0.7964], ["O", 0.3192, 0.4049, 0.548], ["O", 0.4356, 0.2776, 0.1891], ["O", 0.7907, 0.8597, 0.7504], ["O", 0.885, 0.3965, 0.9527], ["O", 0.4044, 0.9425, 0.8381], ["Hf", 0.2023, 0.3117, 0.6793], ["Hf", 0.0255, 0.4242, 0.069], ["O", 0.6248, 0.1915, 0.4265], ["O", 0.0836, 0.242, 0.0517], ["Hf", 0.0141, 0.1652, 0.2329], ["Sc", 0.3635, 0.5564, 0.6611], ["Sc", 0.7408, 0.5008, 0.0416], ["Sc", 0.9628, 0.7276, 0.1556], ["O", 0.1006, 0.9278, 0.8385], ["O", 0.5815, 0.8008, 0.8438], ["O", 0.0956, 0.5655, 0.1993], ["O", 0.2988, 0.6642, 0.5211]]}, "structure_after_r2scan": {"lattice_angstrom": [[10.472, 0.357, 0.234], [0.357, 11.057, -0.06], [0.234, -0.06, 11.186]], "sites_fractional": [["O", 0.4497, 0.107, 0.103], ["Hf", 0.9257, 0.5125, 0.8001], ["Sc", 0.2497, 0.3152, 0.4093], ["Sc", 0.3929, 0.7977, 0.4007], ["Hf", 0.7697, 0.0624, 0.4644], ["Hf", 0.0971, 0.7232, 0.9029], ["O", 0.0331, 0.907, 0.6823], ["O", 0.3782, 0.1567, 0.4446], ["O", 0.6419, 0.0431, 0.6168], ["O", 0.2464, 0.7208, 0.7552], ["O", 0.5879, 0.4333, 0.4025], ["O", 0.39, 0.3009, 0.9896], ["Sc", 0.6374, 0.4701, 0.7743], ["Sc", 0.3868, 0.4793, 0.945], ["O", 0.749, 0.589, 0.8619], ["Sc", 0.2263, 0.0364, 0.397], ["Hf", 0.282, 0.2281, 0.1136], ["Sc", 0.1764, 0.5762, 0.4567], ["Hf", 0.7478, 0.1197, 0.7571], ["Sc", 0.1928, 0.8204, 0.6057], ["O", 0.8103, 0.4875, 0.6462], ["O", 0.4067, 0.2341, 0.6671], ["O", 0.8083, 0.6213, 0.3767], ["O", 0.5902, 0.4104, 0.9367], ["O", 0.1305, 0.2254, 0.5467], ["Hf", 0.704, 0.535, 0.5032], ["Sc", 0.3934, 0.0565, 0.6295], ["O", 0.6346, 0.1283, 0.9049], ["O", 0.0467, 0.5448, 0.9379], ["Sc", 0.9051, 0.7967, 0.6401], ["O", 0.2039, 0.0616, 0.088], ["O", 0.6638, 0.9151, 0.0426], ["Sc", 0.7192, 0.7926, 0.3812], ["O", 0.2021, 0.8545, 0.4251], ["O", 0.8251, 0.3887, 0.429], ["Sc", 0.9559, 0.3325, 0.5538], ["O", 0.3204, 0.7497, 0.2277], ["Sc", 0.7438, 0.289, 0.2884], ["Sc", 0.5118, 0.9924, 0.9605], ["O", 0.8651, 0.12, 0.3161], ["O", 0.0703, 0.4261, 0.4343], ["O", 0.6872, 0.7263, 0.5678], ["O", 0.2974, 0.5033, 0.3226], ["Sc", 0.9414, 0.4893, 0.3163], ["Sc", 0.0546, 0.0862, 0.6647], ["O", 0.4433, 0.5607, 0.1193], ["O", 0.8812, 0.1498, 0.5814], ["O", 0.6937, 0.6793, 0.0787], ["O", 0.6498, 0.3879, 0.1615], ["Sc", 0.5455, 0.3014, 0.5652], ["O", 0.1781, 0.201, 0.2856], ["O", 0.0495, 0.7165, 0.5257], ["O", 0.2803, 0.4439, 0.8], ["O", 0.1933, 0.4286, 0.115], ["O", 0.9145, 0.7825, 0.9675], ["O", 0.2251, 0.0053, 0.5858], ["O", 0.9322, 0.0484, 0.074], ["Sc", 0.5108, 0.7328, 0.145], ["O", 0.545, 0.4856, 0.6179], ["Sc", 0.0254, 0.8178, 0.3643], ["Sc", 0.2267, 0.8855, 0.1161], ["O", 0.6637, 0.1562, 0.1805], ["O", 0.9345, 0.3185, 0.2106], ["O", 0.8565, 0.836, 0.2478], ["Sc", 0.5752, 0.252, 0.037], ["O", 0.8599, 0.892, 0.4769], ["O", 0.4675, 0.5866, 0.8184], ["O", 0.9822, 0.676, 0.7584], ["O", 0.4621, 0.887, 0.5476], ["O", 0.6729, 0.2843, 0.6992], ["O", 0.0979, 0.7414, 0.1078], ["Hf", 0.503, 0.1059, 0.2963], ["Sc", 0.4808, 0.4507, 0.2627], ["Sc", 0.3816, 0.7597, 0.873], ["Sc", 0.7726, 0.9942, 0.1618], ["O", 0.3838, 0.9687, 0.3022], ["O", 0.8922, 0.5305, 0.1421], ["O", 0.654, 0.9736, 0.3381], ["O", 0.2727, 0.6447, 0.9799], ["O", 0.41, 0.8513, 0.031], ["O", 0.9249, 0.1074, 0.815], ["O", 0.0349, 0.3839, 0.7076], ["O", 0.0875, 0.9742, 0.2778], ["O", 0.5584, 0.7273, 0.3176], ["Sc", 0.0746, 0.0686, 0.9334], ["Hf", 0.2311, 0.6046, 0.1683], ["Hf", 0.5971, 0.8657, 0.6768], ["Sc", 0.7351, 0.7781, 0.9189], ["O", 0.1732, 0.1541, 0.7881], ["O", 0.28, 0.4279, 0.5599], ["O", 0.4094, 0.2845, 0.2513], ["O", 0.7671, 0.8979, 0.7552], ["O", 0.8677, 0.3916, 0.9359], ["O", 0.4452, 0.9713, 0.7815], ["Hf", 0.2241, 0.3088, 0.7037], ["Hf", 0.0114, 0.4022, 0.0497], ["O", 0.6329, 0.1982, 0.4211], ["O", 0.0915, 0.234, 0.0329], ["Hf", 0.0214, 0.1353, 0.2001], ["Sc", 0.3588, 0.5588, 0.6719], ["Sc", 0.7212, 0.5008, 0.0335], ["Sc", 0.9061, 0.7098, 0.1273], ["O", 0.1656, 0.8904, 0.9338], ["O", 0.5689, 0.7866, 0.835], ["O", 0.0735, 0.632, 0.3012], ["O", 0.3217, 0.6709, 0.5269]]}, "run_times": ["r²SCAN and HSE06 on the channel's crystal in our DFT code (8 atoms): 26 s on 16 vCPUs (Intel Xeon).", "melt and quench of the insulator on the channel with PET-MAD, 10 runs (218 atoms): 603 to 1,616 s each on 16 vCPUs (AMD EPYC, Intel Xeon).", "r²SCAN relaxation of the stack in our DFT code, 10 runs (218 atoms): 156 to 332 s each on 16 vCPUs (AMD EPYC, Intel Xeon).", "melt, quench and vibrations of the glass with PET-MAD, on its energy's gradient, 6 runs (106 atoms): 1,701 to 3,241 s each on 4 vCPUs (AMD EPYC, Intel Xeon).", "r²SCAN relaxation of the glass in our DFT code, 6 runs (106 atoms): 97 to 909 s each on 16 vCPUs (AMD EPYC, Intel Xeon).", "levels of the glass in our DFT code, once with HSE06 and twice with dielectric-dependent PBE0, 6 runs (106 atoms): 314 to 906 s each on 16 vCPUs (AMD EPYC, Intel Xeon)."]}